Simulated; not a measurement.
{"formula": "SrCaAsBr", "space_group": "R3m", "property": "band gap", "method": {"name": "HSE06, without phonons or spin–orbit coupling, but for the values that name the coupling", "program": "dft", "known_error": "In our tests on 150 semiconductors to which it gave 1 to 4 eV, HSE06 missed the measured gap by 0.3 eV on average, and was up to about 1 eV too narrow in ionic ones."}, "notes": ["In our tests on 16 gaps under 4 eV, HSE06 with the coupling was 0.2 eV narrower than measured on average, and it can be 1 eV narrower in an ionic crystal.", "Coordinates of k are in the reciprocal axes of the conventional cell."], "structure": {"cell": {"a": 4.411, "c": 21.48}, "sites": [["Sr", "3a", 0, 0, 0], ["Ca", "3a", 0, 0, 0.4747], ["As", "3a", 0, 0, 0.7433], ["Br", "3a", 0, 0, 0.2361]], "relaxed_in": "r²SCAN+rVV10", "starting_structure": "a calculated one from the Alexandria database"}, "values": {"band_gap_eV": 2.1, "gap_type": "indirect", "valence_top_at": "Γ", "conduction_bottom_at": "zone-boundary point k = (0, 0.5, 1)", "least_direct_gap_eV": 2.18, "least_direct_gap_at": "Γ", "band_gap_with_spin_orbit_eV": 2.02}, "ground_state": {"method": "r²SCAN+rVV10", "program": "dft", "energy_above_hull_meV_per_atom": 12, "band_gap_eV": 1.69, "magnetic_order": "none"}, "notes_on_the_results": {"notes": ["The gap with spin–orbit coupling is HSE06's, less the 0.08 eV that the coupling takes from the gap in r²SCAN on this structure."]}, "run_times": {"this_property": ["HSE06 single point with band energies (4 atoms, 108 k-points, bands at 2 k-points): 13 s on 16 vCPUs (Intel Xeon).", "r²SCAN single point, 2 runs (4 atoms): 6 s (108 k-points) and 9 s (338 k-points) on 4 vCPUs (Intel Xeon).", "r²SCAN single point with band energies, 2 runs (4 atoms, 108 k-points): 6 s (bands at 8 k-points) and 11 s (bands at 69 k-points) on 4 vCPUs (Intel Xeon).", "r²SCAN+SOC single point with band energies (4 atoms, 108 k-points, with a search for the band edges over many further k-points): 10 s on 16 vCPUs (Intel Xeon).", "Together these used 8.3 vCPU-minutes.", "Of these, the runs added for a study of the band edges with spin–orbit coupling (methods run: r²SCAN, r²SCAN+SOC) used 4.8 vCPU-minutes.", "A calculation may also rest on runs that weren't added for it."]}}